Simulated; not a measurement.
{"formula": "CaRuSi2", "space_group": "P2_1/m", "property": "relaxed structure and formation energy", "method": {"name": "r²SCAN", "program": "dft", "known_error": "On alloys and other crystals with few anions or none in our tests, it missed measured formation enthalpies by 0.05 eV per atom and volumes by 1.5% on average. Its competing phases and elements may have used one too. Put on one zero, their energies agreed within 0.13 meV per atom in nine of ten, but about one magnetic run in fifty ended in another state."}, "notes": ["A learned potential took the relaxation's first steps, and DFT finished it. No distortion of lower symmetry was looked for, except any that an order of spins or orbitals brings, so the crystal may be unstable against one.", "The hull is built from a list of measured and predicted phases of these elements, in the same method. Most of those were relaxed by a learned potential and then loosely by DFT, which in a few left the potential's cell as it was.", "In our tests the cohesive energies of 22 transition metals missed by 0.4 eV per atom on average, and a compound carries its elements' errors in proportion.", "The states at the Fermi level are averaged over about 0.1 eV.", "A label such as Si1 counts that element's sites, in the structure's order.", "The formation energy is relative to fcc Ca, hcp Ru and diamond Si.", "Our list of phases has no other structure of this formula, so none was compared."], "values": {"formation_energy_eV_per_atom": -0.694, "energy_above_hull_meV_per_atom": 0, "cohesive_energy_eV_per_atom": 5.12, "band_gap_eV": 0.0, "states_at_fermi_level_per_eV_per_atom": 0.37, "unenhanced_sommerfeld_coefficient_mJ_per_K2_per_mol_of_atoms": 0.88, "density_g_per_cm3": 4.54, "volume_Å3_per_atom": 18.05, "magnetic_order": "none", "dimensions_of_bonding": 3, "is_polar": false, "nearest_neighbours_Å": {"Ru–Si": 2.34, "Ca–Si": 3.02}, "neighbours": {"Ca": "9 Si at 3.02 to 3.27 Å, 5 Ru (2 at 3.28, 1 at 3.43 and 2 at 3.46 Å) and 2 Ca at 3.75 Å [1 more Si at 3.84 Å]", "Ru": "5 Si at 2.34 to 2.45 Å, 2 Ru at 3.08 Å and 2 Ca at 3.28 Å", "Si1": "1 Ru at 2.39 Å, 2 Si at 2.46 Å and 6 Ca at 3.11 to 3.27 Å", "Si2": "4 Ru (2 at 2.34, 1 at 2.38 and 1 at 2.45 Å), 2 Si at 2.51 Å and 3 Ca (1 at 3.02 and 2 at 3.08 Å)"}, "lowest_mixture_of_other_formulas": [{"formula": "Ca2Ru3Si5", "space_group": "P4/mnc", "share_of_atoms": 0.833, "formation_energy_eV_per_atom": -0.686, "structure_is_by_analogy": true}, {"formula": "CaSi", "space_group": "Cmcm", "share_of_atoms": 0.167, "formation_energy_eV_per_atom": -0.609, "structure_is_from": "the Materials Project"}], "energy_above_that_mixture_meV_per_atom": -21}, "structure": {"cell": {"a": 4.527, "b": 3.946, "c": 8.269, "beta": 102.19}, "sites": [["Ca", "2e", 0.0758, 0.25, 0.1975], ["Ru", "2e", 0.381, 0.25, 0.6145], ["Si", "2e", 0.4711, 0.25, 0.9095], ["Si", "2e", 0.8333, 0.25, 0.5105]], "relaxed_in": "r²SCAN", "before_relaxation": {"source": "a calculated one from the Open Quantum Materials Database", "space_group": "P2_1/m", "cell": {"a": 4.552, "b": 3.961, "c": 8.322, "beta": 102.12}, "sites": [["Ca", "2e", 0.0743, 0.25, 0.1974], ["Ru", "2e", 0.3817, 0.25, 0.6157], ["Si", "2e", 0.4715, 0.25, 0.9098], ["Si", "2e", 0.8342, 0.25, 0.512]]}}, "notes_on_the_results": {"notes": ["The relaxed crystal is itself among the listed phases, one from OQMD.", "No lower state came from starting with parallel or opposed spins."]}, "run_times": {"relaxation_and_ground_state": ["The learned potential PET-MAD, first guess at the structure, which DFT may not use (8 atoms): 10 s on 4 vCPUs (Intel Xeon).", "r²SCAN single point, 6 runs (8 atoms): from 11 s (224 k-points, light settings) to 30 s (224 k-points, spin-polarised, light settings) on 4 vCPUs (AMD EPYC), summing to 1.7 min.", "r²SCAN single point, 5 runs: from 9 s (8 atoms, 616 k-points) to 15 s (16 atoms, 120 k-points, spin-polarised, light settings) on 16 vCPUs (AMD EPYC), summing to 55 s.", "r²SCAN relaxation (8 atoms, 270 k-points, 6 steps): 10 s on 16 vCPUs (AMD EPYC).", "r²SCAN single point with band energies (8 atoms, 320 k-points, bands at 422 k-points): 13 s on 16 vCPUs (AMD EPYC).", "Together these used 28 vCPU-minutes."]}}